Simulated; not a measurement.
{"formula": "Cs2Cu3SnF12", "space_group": "P2_1/c", "property": "altermagnetism and spin splitting", "method": {"name": "r²SCAN+U (U = 3 eV on Cu)", "program": "dft", "known_error": "Its classing of a given order agreed with a second analysis for all 137 antiferromagnets in our tests, and r²SCAN overstated the largest splitting by 40% in the one metal that we set against photoemission (Yang et al., arXiv:2405.12575)."}, "notes": ["These values belong to the calculated collinear order, which may well not be the real one, and another order would have others.", "The remaining notes are on the crystal's structure and ground state.", "A non-collinear magnetic order, of which none was calculated, may be lower.", "In our tests on five chlorides and bromides, the gap in r²SCAN with a U was up to 1.5 eV too narrow. We have tested no fluoride, whose gap may be several eV too narrow.", "r²SCAN+U can choose the wrong magnetic order, or give one to a crystal that really has none."], "caution": "Some of these results are doubtful; see the notes after them.", "structure": {"cell": {"a": 7.915, "b": 7.095, "c": 12.308, "beta": 121.62}, "sites": [["Cs", "4e", 0.3239, 0.002, 0.6092], ["Cu", "2a", 0, 0, 0], ["Cu", "4e", 0.0105, 0.2299, 0.257], ["Sn", "2b", 0.5, 0, 0], ["F", "4e", 0.026, 0.7101, 0.6052], ["F", "4e", 0.0529, 0.524, 0.815], ["F", "4e", 0.0836, 0.1757, 0.1355], ["F", "4e", 0.3325, 0.5421, 0.5729], ["F", "4e", 0.3299, 0.6655, 0.3536], ["F", "4e", 0.3481, 0.2258, 0.9054]], "relaxed_in": "r²SCAN+U (U = 3 eV on Cu)", "starting_structure": "a calculated one from the Materials Project"}, "values": {"is_altermagnet": true, "largest_spin_moment_within_a_sphere_μB": 0.8, "wave_type": "d", "mean_splitting_in_the_top_1_eV_of_filled_states_eV": 0.012, "mean_splitting_in_the_bottom_1_eV_of_empty_states_eV": 0.004, "largest_splitting_in_those_filled_states_eV": 0.065, "is_clearly_below_other_sorts_of_order": false, "best_other_order_less_best_altermagnet_meV_per_magnetic_atom": 0.0}, "measured": ["Measured: ordered moment 0.52 μB (monoclinic low-temperature phase, for Cu, 10 K, neutron powder diffraction)."], "ground_state": {"method": "r²SCAN+U", "program": "dft", "energy_above_hull_meV_per_atom": 0, "magnetic_order": "antiferromagnetic"}, "notes_on_the_results": {"notes": ["In the calculated order, spins are parallel out to 3.52 Å, and opposed in all of the Cu2–Cu2 pairs at 3.55 Å and in all of the Cu1–Cu2 pairs at 3.59 Å. An element's sites are numbered as they come in the structure. The real crystal's pattern can be another.", "It is an altermagnet, of d-wave type. No translation or inversion takes one spin's atoms to the other's, but a twofold screw rotation does. So the two spins' bands are split, with a sign that changes across two surfaces through Γ. Of the orders that were searched, the best that isn't an altermagnet lies within 0.5 meV per Cu of it, which is too close to rank. That compares the best order of each sort on the structure and k-points of the search's rougher runs, and so leaves out what each gains by relaxing. The two oppose about the same shares of the near pairs of spins, so a list of orders by those shares may show them as one. An order that alternates from cell to cell is no altermagnet. For each of the 7 distinct ways to double the cell, the one that is most like this order was also run, with no atom moved from this order's own relaxed structure. The lowest of those, which alternates across the (100) planes, lies within 0.5 meV per Cu of it, which is too close to rank. The energy that is given for the best other order counts the lowest of the doubled cells too.", "The splittings leave out spin–orbit coupling, and are between each band and the same band of the other spin at its k-point. A mean splitting is over a mesh of 251 k-points that is skewed to keep off the planes where symmetry allows no splitting. The largest splitting found in the top 1 eV of the filled states is 0.065 eV, between −0.87 and −0.81 eV from the valence top, at a point near k = (0.01, 0.21, 0.22). Bands are paired in order of energy, which understates a splitting where they cross. Here k is in the reciprocal axes of the conventional cell."]}, "run_times": {"this_property": ["r²SCAN+U single point with band energies (36 atoms, 72 k-points, bands at 125 k-points, spin-polarised): 2.6 min on 16 vCPUs (AMD EPYC).", "r²SCAN+U single point, 8 runs (spin-polarised): from 41 s (36 atoms, 32 k-points) to 68 s (72 atoms, 16 k-points) on 16 vCPUs (AMD EPYC), summing to 7.4 min.", "Together these used 2.7 vCPU-hours."]}}